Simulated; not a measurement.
{"formula": "Fe5Ni6Ga", "space_group": "Immm", "property": "magnetocrystalline anisotropy and orbital moments", "method": {"name": "r²SCAN with spin–orbit coupling, in the projected form, by second variation, summed by tetrahedra", "program": "dft", "known_error": "On 20 ferromagnetic metals in our tests, given their measured structures and orders, it had the measured easy direction for 16 and the anisotropy constant within a factor of two for 10, but another order can reverse its sign. r²SCAN has no unique form for spins that can tilt. On 60 random magnets with small cells, in the DFT code but with smearing, older PAW data and coarser k-meshes, the spin–orbit part in its multicollinear form, which we trust less, differed from the projected form's by a median of 21%, and had the other sign for 6. In the projected form, second variation came within 10% of self-consistent runs for 56 of the 58 of those that had both."}, "notes": ["The anisotropy field is 2K/M, the magnetic hardness is √(K/μ₀M²), and the bound on the energy product is for a coercivity as large as that field.", "The anisotropy is for 0 K, and includes the dipolar energy. We haven't tested the orbital moments against measurements.", "An element's sites are numbered as they come in the structure.", "The remaining notes are on the crystal's structure and ground state.", "r²SCAN puts the magnetic metals Cr, Fe and Co too low in energy beside many of their compounds, so one that has been made can seem unstable, most of all where that element is among its competing phases.", "r²SCAN can give a metal moments that are too large, or that the real one lacks, and can choose the wrong order."], "caution": "Some of these results are doubtful; see the notes after them.", "values": {"anisotropy_constant_MJ_per_m3": 0.11, "anisotropy_energy_meV_per_magnetic_atom": 0.0088, "easy_axis": "a", "hard_axis": "c", "direction_is_clear_of_the_k_point_error": true, "anisotropy_field_T": 0.18, "magnetic_hardness_parameter": 0.24, "bound_on_the_energy_product_kJ_per_m3": 201, "spin_magnetisation_T": 1.56, "orbital_moments_μB": {"spins along a": {"Fe1": 0.046, "Fe2": 0.055, "Fe3": 0.048, "Ni1": 0.038, "Ni2": 0.04}, "spins along b": {"Fe1": 0.052, "Fe2": 0.054, "Fe3": 0.056, "Ni1": 0.039, "Ni2": 0.041}}}, "structure": {"cell": {"a": 3.604, "b": 6.95, "c": 10.857}, "sites": [["Fe", "2a", 0, 0, 0], ["Fe", "4i", 0, 0, 0.3242], ["Fe", "4j", 0.5, 0, 0.1604], ["Ni", "4h", 0, 0.2423, 0.5], ["Ni", "8l", 0, 0.2534, 0.1679], ["Ga", "2d", 0.5, 0, 0.5]], "relaxed_in": "r²SCAN", "starting_structure": "a calculated one from the Alexandria database"}, "ground_state": {"method": "r²SCAN", "program": "dft", "energy_above_hull_meV_per_atom": 16, "magnetic_order": "ferromagnetic"}, "notes_on_the_results": {"notes": ["Spin–orbit coupling is added to the collinear state by second variation. In r²SCAN the spin moments within atomic spheres are Fe1 3.02, Fe2 3.01, Fe3 2.94, Ni1 0.66, Ni2 0.73, Ga −0.05 μB. The magnetic atoms are taken to be those of Fe1, Fe2, Fe3, Ni1 and Ni2.", "The easiest direction is a. Spins along b cost 0.0088 meV per magnetic atom more, and along c, the hardest, 0.0105. The barrier between the first two is K = 0.114 MJ/m³, to within about 0.019 from the k-points and how they are summed.", "In meV per magnetic atom, the energy along b less that along a is made of −0.0029 from spin–orbit coupling in second variation with smearing, −0.0030 from removing the smearing and +0.0146 from the dipolar fields between the atoms (without a sample's shape). Half the change in each element's spin–orbit energy is Fe −0.0356, Ni +0.0343, Ga −0.0006. That splits what two elements cause together equally between them, and would add up to the first part if second order were exact. The shares leave out what removing the smearing adds, so they are at best a rough guide to which element causes the anisotropy.", "Orbital moments are means over a site's atoms, projected on orthogonalised (Löwdin) atomic orbitals, in second variation, and positive where parallel to the atom's spin.", "The elements' parts nearly cancel, so second variation may be far off a self-consistent result.", "The dipolar part is summed over the spin density of the run without spin–orbit coupling. It leaves out each atom's field on itself, taking an atom to be all the points that lie nearest to it. With touching spheres as the atoms, it would be +0.0143 meV per magnetic atom, in place of +0.0146.", "In its projected form, r²SCAN sees the spin density only along the direction that is being tested, so a tilt of the spins away from that direction has no exchange field.", "The finest k-mesh has 2,880 points. The directions' energies are summed on it by tetrahedra, which have no smearing but converge more slowly with the k-mesh. The density, the spin and orbital moments and the elements' shares have a Gaussian smearing of 0.1 eV. The PAW data and the cutoff, of 561 eV, are the defaults of the DFT code."]}, "run_times": {"this_property": ["r²SCAN single point (12 atoms, 360 k-points, spin-polarised): 30 s on 8 vCPUs (Intel Xeon).", "NumPy and SciPy, dipolar sum over the spin density: 4 s on 8 vCPUs (Intel Xeon).", "r²SCAN single point with force-theorem magnetic anisotropy, continued from the converged state (12 atoms, 360 k-points, 2,880-point k-mesh for the non-self-consistent bands, spin-polarised): 4.4 min on 8 vCPUs (Intel Xeon).", "Together these used 40 vCPU-minutes."]}}